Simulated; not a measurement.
{"formula": "BaHfS3", "space_group": "Pnma", "property": "pair of antisites", "of": {"defect": "Ba and Hf on each other's sites", "charge": 0}, "method": {"name": "r²SCAN supercell, relaxed in a fixed cell", "program": "dft", "known_error": "It wasn't checked against measurement; in our tests larger cells changed it by up to 0.52 eV, and may change it by more where the two atoms aren't neighbours or leave their sites."}, "notes": ["Two nearby atoms of unlike elements, from among Ba and Hf, were exchanged in a supercell of 60 atoms that repeats every 10.0 Å, and all atoms were relaxed in the fixed cell.", "Only the neutral defect was calculated, though in a crystal with a gap a charged one may cost less.", "The values leave out spin–orbit coupling.", "The remaining notes are on the crystal's structure and ground state.", "The gap in r²SCAN is typically 20 to 30% too narrow, by our tests.", "With spin–orbit coupling a gap in r²SCAN is usually too narrow, so it needn't be nearer the real one than the gap without."], "caution": "The crystal's structure or ground state is in some doubt; see the notes after the results.", "values": {"energy_to_exchange_two_nearby_atoms_eV": 4.14}, "structure": {"cell": {"a": 7.059, "b": 9.96, "c": 7.012}, "sites": [["Ba", "4c", 0.0412, 0.25, 0.4917], ["Hf", "4a", 0, 0, 0], ["S", "4c", 0.4961, 0.25, 0.5591], ["S", "8d", 0.2144, 0.5308, 0.7147]], "relaxed_in": "r²SCAN", "starting_structure": "a calculated one from the Materials Project"}, "ground_state": {"method": "r²SCAN", "program": "dft", "energy_above_hull_meV_per_atom": 0, "magnetic_order": "none"}, "notes_on_the_results": {"notes": ["The cheapest pair is Ba–Hf (4.36 Å), whose exchange takes 4.14 eV.", "The mean distance to the atoms that were nearest to each site goes from 3.30 to 2.98 Å with Hf on Ba's site (8 S, which end at 2.42 to 4.24 Å) and from 2.53 to 2.93 Å with Ba on Hf's site (6 S, which end at 2.86 to 3.13 Å). Those atoms are each site's nearest before the swap, and needn't be so afterwards. The distances that shorten by 0.4 Å or more, to under 3.6 Å, are 1 Hf–S from 3.17 to 2.42 Å, 1 Hf–S from 3.43 to 2.53 Å, 2 Hf–S from 3.21 to 2.62 Å, 2 Hf–S from 3.39 to 2.71 Å, 1 Hf–Hf from 4.09 to 3.48 Å and 1 S–S from 4.31 to 3.55 Å. In all, 1 Hf and 2 S move by 0.7 to 1.5 Å.", "The crystal's gap in r²SCAN is 1.57 eV, and the swap leaves no level deep in it, and no free electrons or holes.", "One Ba lies 8.0 Å away, about as far as the supercell reaches, yet its bond to one S, which is 6.1 Å from the defect, goes from 3.39 to 3.59 Å. So the distortion may be that of the defect and its copies together, and a lone one's may differ. A learned potential (PET-OMat) gave DFT its first guesses, and found no other low minimum by pushing the atoms around this pair, leaving aside any in which it goes back. Also relaxed: Ba–Hf (4.56 Å), 0.22 eV higher; Ba–Hf (4.26 Å), 0.37 eV higher; Ba–Hf (4.09 Å), 0.45 eV higher.", "The remaining notes are on the crystal's structure and ground state.", "Learned potentials relaxed some other structures of this formula and put them higher, and DFT didn't calculate them, so one may still be lower."]}, "run_times": {"this_property": ["The learned potential PET-OMat, relaxations of a supercell with an antisite pair (60 atoms, 4 defect positions): 62 s on 16 vCPUs (AMD EPYC).", "r²SCAN relaxation in a fixed cell, 5 runs (60 atoms, 4 k-points): from 28 s (7 steps) to 41 s (10 steps) on 16 vCPUs (AMD EPYC), summing to 2.8 min.", "r²SCAN single point, 9 runs (60 atoms): from 19 s (4 k-points, spin-polarised) to 39 s (12 k-points) on 16 vCPUs (AMD EPYC), summing to 4.3 min.", "r²SCAN single point, 2 runs (20 atoms): 9 s (12 k-points) and 14 s (36 k-points) on 4 vCPUs (AMD EPYC).", "Together these used 2.2 vCPU-hours.", "Its runs, timed or not, include those on the perfect crystal."]}}